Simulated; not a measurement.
{"subject": "wurtzite CdSe with Al on 1.39% of the Cd sites (2.4×10²⁰ cm⁻³)", "series": ["Dopants on 1.39% of the Cd sites of wurtzite CdSe (2.4×10²⁰ cm⁻³)", "Al on Cd in wurtzite CdSe"], "host": {"name": "wurtzite CdSe", "space_group": "P6_3mc", "conventional_vectors_ang": {"a": [2.158, 3.738, 0.0], "b": [2.158, -3.738, 0.0], "c": [0.0, 0.0, -7.043]}, "about": "Its lattice was relaxed beforehand in our DFT code, with r²SCAN+rVV10.", "conduction_edge_at": "Γ", "valence_edge_at": "Γ"}, "cell": {"about": "One neutral dopant in a periodic cell with the undoped lattice, so the dopants form an ordered array, all of them substitutional, with no pairs, clusters or compensating defects. It doesn't show whether so much can be dissolved, or how much of it would be active in a real sample. In particular, one neutral dopant can't form a negative DX centre by taking another's electron.", "formula": "Cd71Se72Al", "nearest_dopants_apart_ang": 15.0, "vectors_ang": [[0.0, 14.952, 0.0], [-12.949, 7.476, 0.0], [0.0, 0.0, 21.129]]}, "structure": {"method": "r²SCAN in VASP 6.6.1 (our patched build), on a k-mesh of 3×3×3, through Γ, with our own optimiser. PBEsol first relaxed 6 starts with no symmetry in a cell of 72 atoms: the dopant on its site, with its neighbours moved out or in, with a bond broken in either of two ways, and shaken. r²SCAN then relaxed the lowest few there, each with the symmetry that it nearly had, and the best once more with no symmetry and a bond stretched. The lowest, and up to three others that might be lower at this concentration, were then relaxed in this cell. A form with less symmetry is taken only if it's lower by about 0.03 eV. In r²SCAN, a dopant whose valence differs from the replaced atom's began with a moment, and unless one is given lost it, or was lower without it. A hybrid's own relaxation, which wasn't run, might trap a carrier that this leaves free.", "site": "Cd site, beside 4 Se", "point_group": "3m", "keeps_the_site's_symmetry": true, "dopant's_move_ang": 0.0, "bonds_ang": ["Se 2.421", "Se 2.421", "Se 2.421", "Se 2.424"], "the_replaced_atom's_bonds_ang": ["Se 2.641", "Se 2.641", "Se 2.641", "Se 2.646"], "atoms_near_the_dopant_ang": ["Al 0.000 0.000 0.000", "Se 0.000 2.283 -0.805", "Se -1.977 -1.142 -0.805", "Se 1.977 -1.142 -0.805", "Se 0.000 0.000 2.424"]}, "lattice_strain": {"method": "r²SCAN in VASP 6.6.1 (our patched build): the doped cell's stress, less the undoped cell's and corrected for the plane waves' cutoff and the forces left on its atoms, over the host's stiffness. This is the strain that would free the cell, to first order, averaged over the dopant's orientations. It includes the free carriers' own effect. The bands below are at the undoped lattice, and the gap's further change is the undoped host's under this strain, in r²SCAN.", "known_error": "Against measured lattices, for 17 dopants in Si, Ge, diamond, GaAs, GaSb and two oxides, the median error in the strain over the dopants' density was 0.25 Å³, or 9%, with every sign right, which passed our check. In those oxides, Nb's in SrTiO₃ was 1% too large, and Sn's in In₂O₃ 37% too small. It has no layered host.", "mean_linear_strain_percent": -0.021, "by_axis_percent": {"across c": -0.05, "along c": 0.036}, "linear_strain_over_the_dopants'_density_ang3": -0.87, "gap's_further_change_eV": 0.0}, "bands": {"method": "Each method is a self-consistent run in VASP 6.6.1 (our patched build) on the structure above, with a Gaussian smearing of 0.08 eV and no spin–orbit coupling. Our own script unfolds its orbitals by projecting them on the host's Bloch states. A doped cell's band edge is where most of the weight of the host's edge state has gone, so the dopant's own states may lie in the gap beyond it. Where the dopant splits degenerate states, an edge or valley is the mean of those that fold onto one k-point of the cell. Changes are from the same cell with no dopant, and an edge's own shift is against the mean potential at the cores of the host's atoms beyond the dopant's neighbours. A share on an atom is that of the weight within all the atoms' spheres. Carriers count as free where over half of their orbital (or 35%, if that gives a whole number of them) lies on the host's few states nearest the edge, or nearly all on its nearest dozen, and the edge itself holds some. Two filled orbitals that share one such state evenly count as one. The plane waves reach 330 eV, with the PAW files Al_GW, Cd_GW and Se_GW. The undoped host's Fermi surface for that many carriers comes from fine k-meshes of its primitive cell, in the same method, at 0 K, and gives the rigid bands' values. The unfolded band's shift and slope at one pair of k-points then give the values with the dopant, and those with the same carriers in a uniform background in its place. Those points lie away from the array's Bragg planes, on HSE06's surface for the nearest of 0.5, 1, 2 or 3 carriers in the cell. An ordered array also slows an orbital just by mixing in the host's states that it folds nearby, as a random alloy wouldn't. So the slope is divided by that which the same mixture of up to 14 of the nearest would have in the rigid bands. The Fermi level and the edges keep the array's repulsion between those states, except among nearly level ones, whose mean is taken. The optical mass is ne²/ε₀ωp², with ωp unscreened, so a measured plasma edge lies lower by about √ε∞. It has no enhancement by phonons. None of these functionals has the carriers' dynamical screening, which narrows a real doped crystal's gap, and only the hybrid has part of their exchange. The absorption edge is the lowest vertical transition that the carriers don't block, whether or not it's allowed, with no excitons or band tails. The band that holds no carriers is taken to shift as its edge does. The array folds host states near the conduction edge onto each other, and the dopant's self-consistent potential mixes them. The scattering potential is the root-mean-square matrix element between those that first become nearly level, about 0.56 eV from the edge and 0.30 Å⁻¹ apart, times the cell's volume. Where a second band is nearly level at the same wavevector, the mean includes the element with it too, which may be zero by symmetry. In the Born approximation the rate of scattering between them goes as its square. It isn't a mobility, and says nothing of scattering between other states. It's left out where the dopant mixes them strongly with further levels.", "known_error": "The masses missed our check against measured plasma energies: for 10 pairs of host and dopant, HSE06's median error was 32%, and the meta-GGAs' 19 to 34%. In HSE06, Mo in In₂O₃ got no mass, and counts as a miss. P in Ge was within 1%, Sn in In₂O₃ about 10% too light, C in GaAs 45% too heavy, and Nb in SrTiO₃ 65% too light. Two labs' masses for Al in ZnO themselves differ by a factor of 1.8. The rise of the absorption edge, or of the Fermi level over the valence edge, missed our check: for 10 donors in oxides and GaN, HSE06's was always above the measured one, by a median of 0.24 eV, or 82%, and the meta-GGAs' by 0.23 to 0.29 eV. It had the right order in 39 of the 41 pairs of one lab's samples that differ by over 0.05 eV. The gap's narrowing by carriers missed our check: for Si in β-Ga₂O₃ and Zn in GaAs, HSE06 gave only about 12% of that inferred from measurements, and the meta-GGAs about 5%. In our tests on F in ZnO and Al in Si, a cutoff of 620 eV with finer grids moved the meta-GGAs' change of gap, Fermi level and mass by at most 1%. For Al in 54 atoms of Si, a finer k-mesh moved HSE06's by 3%, 1% and under 1%. The array's shape matters. For 147 dopants in two shapes of cell, scaled to one concentration, r²SCAN's change of gap differed by a median of 0.012 eV (28% of it), and for one in ten by over 0.04 eV, or more than its own size. Between two shapes of cell, for 120 donors and acceptors in r²SCAN, the dopant's effect on the Fermi level differed by a median of 0.006 eV (2% of its depth), and for one in ten by over 0.04 eV (9%). Its effect on the mass differed by under 4% of the mass for nine in ten.", "r²SCAN, a meta-GGA": {"k_mesh": "3×3×3, through Γ", "spin": "It was run without spin.", "outcome": "Each dopant gives 1 free electron to the host's conduction band, or 2.4×10²⁰ cm⁻³.", "undoped_gap_eV": 1.12, "gap_change_eV": -0.007, "conduction_edge": {"shift_eV": -0.034, "weight_kept_percent": 99, "on_the_dopant_percent": 0.7}, "valence_edge": {"shift_eV": -0.027, "weight_kept_percent": 97, "on_the_dopant_percent": 0.0, "split_between": [{"shift_eV": -0.265, "weight_percent": 9}, {"shift_eV": -0.004, "weight_percent": 89}]}, "free_electrons": {"with_the_dopant": {"fermi_level_above_the_conduction_edge_eV": 0.808, "fermi_level_above_the_valence_edge_eV": 1.922, "absorption_edge's_rise_eV": 0.892, "optical_mass_in_electron_masses": 0.261, "unscreened_plasma_energy_eV": 1.14}, "undoped_in_a_uniform_background": {"gap_change_eV": -0.007, "fermi_level_above_the_conduction_edge_eV": 0.815, "absorption_edge's_rise_eV": 0.898, "optical_mass_in_electron_masses": 0.26, "unscreened_plasma_energy_eV": 1.14}, "undoped_with_rigid_bands": {"fermi_level_above_the_conduction_edge_eV": 0.813, "absorption_edge's_rise_eV": 0.903, "optical_mass_in_electron_masses": 0.26, "optical_mass_by_axis": {"across c": 0.269, "along c": 0.242}, "unscreened_plasma_energy_eV": 1.14, "states_at_the_fermi_level_per_eV_cm3": 6.7e+20}, "rigid_bands'_change_with_spin_orbit_coupling": {"fermi_level's_depth_eV": 0.003, "optical_mass_percent": 0}}, "band_at_the_fermi_surface": {"slope_over_the_undoped_band's": 1.0, "with_only_the_seven_nearest_put_down_to_the_array": 1.0, "with_the_array's_own_slowing": 0.99, "weight_kept_percent": 98, "on_the_dopant_percent": 0.6, "mostly_in_its_shell": "s", "on_the_replaced_atom_when_undoped_percent": 0.7}, "scattering_potential_for_electrons_eV_ang3": 110.0}, "TASK, a meta-GGA made for band gaps": {"k_mesh": "3×3×3, through Γ", "spin": "It was run without spin.", "outcome": "Each dopant gives 1 free electron to the host's conduction band, or 2.4×10²⁰ cm⁻³.", "undoped_gap_eV": 2.083, "gap_change_eV": -0.016, "conduction_edge": {"shift_eV": -0.043, "weight_kept_percent": 99, "on_the_dopant_percent": 0.6}, "valence_edge": {"shift_eV": -0.027, "weight_kept_percent": 97, "on_the_dopant_percent": 0.0, "split_between": [{"shift_eV": -0.271, "weight_percent": 9}, {"shift_eV": 0.0, "weight_percent": 88}]}, "free_electrons": {"with_the_dopant": {"fermi_level_above_the_conduction_edge_eV": 0.679, "fermi_level_above_the_valence_edge_eV": 2.746, "absorption_edge's_rise_eV": 0.753, "optical_mass_in_electron_masses": 0.275, "unscreened_plasma_energy_eV": 1.11}, "undoped_in_a_uniform_background": {"gap_change_eV": -0.02, "fermi_level_above_the_conduction_edge_eV": 0.687, "absorption_edge's_rise_eV": 0.756, "optical_mass_in_electron_masses": 0.273, "unscreened_plasma_energy_eV": 1.11}, "undoped_with_rigid_bands": {"fermi_level_above_the_conduction_edge_eV": 0.683, "absorption_edge's_rise_eV": 0.773, "optical_mass_in_electron_masses": 0.274, "optical_mass_by_axis": {"across c": 0.287, "along c": 0.251}, "unscreened_plasma_energy_eV": 1.11, "states_at_the_fermi_level_per_eV_cm3": 7.1e+20}}, "band_at_the_fermi_surface": {"slope_over_the_undoped_band's": 1.0, "with_only_the_seven_nearest_put_down_to_the_array": 1.0, "with_the_array's_own_slowing": 0.99, "weight_kept_percent": 99, "on_the_dopant_percent": 0.5, "mostly_in_its_shell": "s", "on_the_replaced_atom_when_undoped_percent": 0.7}, "scattering_potential_for_electrons_eV_ang3": 140.0}, "LAK, a meta-GGA made for gaps and bonding": {"k_mesh": "3×3×3, through Γ", "spin": "It was run without spin.", "outcome": "Each dopant gives 1 free electron to the host's conduction band, or 2.4×10²⁰ cm⁻³.", "undoped_gap_eV": 1.469, "gap_change_eV": -0.007, "conduction_edge": {"shift_eV": -0.033, "weight_kept_percent": 99, "on_the_dopant_percent": 0.7}, "valence_edge": {"shift_eV": -0.026, "weight_kept_percent": 97, "on_the_dopant_percent": 0.0, "split_between": [{"shift_eV": -0.261, "weight_percent": 9}, {"shift_eV": -0.002, "weight_percent": 88}]}, "free_electrons": {"with_the_dopant": {"fermi_level_above_the_conduction_edge_eV": 0.735, "fermi_level_above_the_valence_edge_eV": 2.196, "absorption_edge's_rise_eV": 0.816, "optical_mass_in_electron_masses": 0.269, "unscreened_plasma_energy_eV": 1.12}, "undoped_in_a_uniform_background": {"gap_change_eV": -0.001, "fermi_level_above_the_conduction_edge_eV": 0.74, "absorption_edge's_rise_eV": 0.828, "optical_mass_in_electron_masses": 0.268, "unscreened_plasma_energy_eV": 1.12}, "undoped_with_rigid_bands": {"fermi_level_above_the_conduction_edge_eV": 0.74, "absorption_edge's_rise_eV": 0.828, "optical_mass_in_electron_masses": 0.268, "optical_mass_by_axis": {"across c": 0.277, "along c": 0.251}, "unscreened_plasma_energy_eV": 1.12, "states_at_the_fermi_level_per_eV_cm3": 6.9e+20}}, "band_at_the_fermi_surface": {"slope_over_the_undoped_band's": 1.0, "with_only_the_seven_nearest_put_down_to_the_array": 0.99, "with_the_array's_own_slowing": 0.99, "weight_kept_percent": 98, "on_the_dopant_percent": 0.7, "mostly_in_its_shell": "s", "on_the_replaced_atom_when_undoped_percent": 0.7}, "scattering_potential_for_electrons_eV_ang3": 130.0}, "no_result": {"HSE06": "It wasn't run in this cell."}, "agreement": "The methods agree on the number of free carriers. At the undoped lattice the gap changes by no more than 0.01 eV in r²SCAN and LAK, and narrows in TASK. Against the rigid bands', the optical mass changes by no more than 8% in r²SCAN, TASK and LAK."}, "run_times": ["PBEsol relaxation of a doped cell in VASP, 6 runs (72 atoms): 447 to 997 s each on 16 vCPUs (AMD EPYC, Intel Xeon).", "r²SCAN relaxation of a doped cell in VASP, 3 runs (72 to 144 atoms): 1,377 to 7,193 s each on 32 vCPUs (AMD EPYC, Intel Xeon).", "r²SCAN bands of the doped cell in VASP (144 atoms): 5,568 s on 32 vCPUs (AMD EPYC).", "r²SCAN bands of the undoped cell in VASP (144 atoms): 2,716 s on 32 vCPUs (AMD EPYC).", "r²SCAN bands of the undoped cell with carriers in a uniform background in VASP (144 atoms): 4,305 s on 32 vCPUs (AMD EPYC).", "TASK bands of the doped cell in VASP (144 atoms): 4,325 s on 32 vCPUs (AMD EPYC).", "TASK bands of the undoped cell in VASP (144 atoms): 3,431 s on 32 vCPUs (Intel Xeon).", "TASK bands of the undoped cell with carriers in a uniform background in VASP (144 atoms): 4,316 s on 32 vCPUs (AMD EPYC).", "LAK bands of the doped cell in VASP (144 atoms): 4,408 s on 32 vCPUs (AMD EPYC).", "LAK bands of the undoped cell in VASP (144 atoms): 3,095 s on 32 vCPUs (AMD EPYC).", "LAK bands of the undoped cell with carriers in a uniform background in VASP (144 atoms): 4,805 s on 32 vCPUs (AMD EPYC).", "r²SCAN stress of the doped cell in VASP (144 atoms): 5,311 s on 32 vCPUs (AMD EPYC).", "r²SCAN stress of the undoped cell in VASP (144 atoms): 5,880 s on 32 vCPUs (Intel Xeon)."]}